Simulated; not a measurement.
{"material": "amorphous SiO₂/largely crystalline HfO₂ with an oxide layer of 50% Be and 50% Cs", "family": "dipole layers between amorphous silica and largely crystalline hafnia", "design": {"dopant": "Cs", "codopant": "Be", "share": 50}, "added_cations_1e14_per_cm2": {"Be": 3.63, "Cs": 3.63}, "method": "Learned potentials made this structure. NEP89 quenched the two films, and PET-MAD relaxed them, and then, with every mass set to 25 u, melted the middle of the stack at 5000 K, held it at 3200 K for 4.5 ps, cooled it to 1400 K in 9 ps and then to 100 K, and relaxed it. r²SCAN at 500 eV (PAW, Γ point, dipole correction) then relaxed it for up to 12 steps, towards 0.12 eV/Å. Atoms tagged 0 stayed where the potentials put them, and those tagged 2 moved as one body. The undoped stacks' and crystalline oxides' values were calculated beforehand in the DFT code, with the same PAW files. A threshold shift is the vacuum step of a blank, which is the same stack with a layer of HfO₂, less this stack's.", "check_against_measurements": "This method missed its check: for six elements, differences between mean shifts were 0.32 V off, where 0.25 was allowed and predicting no change gives 0.44. That supports a large change's direction, and not its size. The other quantities are unchecked. No measured shift was compared for Be. No measured shift was compared for Cs.", "limits": "There is no silicon channel, gate metal or fixed charge, and the layer was put at the interface by hand. The potentials have no explicit long-range electrostatics. PET-MAD's energies favour large dipoles more than r²SCAN's do, so it probably exaggerates differences between layers. The slab's free faces can set its gap. The melt's height is fixed by an assumed volume for each oxide, which the added thickness mostly repeats.", "note": "This is one small glass. Its step scatters from glass to glass by 0.6 to 1.2 V, depending on the layer, so only the mean of many is a prediction. A state's shares are as the DFT code divides it among the atoms, and another division would give other shares.", "zero_of_the_shifts": "The blank only adds HfO₂ to HfO₂, which should shift nothing, yet its vacuum step lies 0.26 ± 0.05 V from that of the stack with no layer, for an unknown cause. So the zero of these shifts is unsure by about that much, and those from the blank were mostly more negative than the measured ones.", "threshold_shift_of_all_cells_V": {"mean": -1.373, "standard_error": 0.101, "cells": 124, "mean_from_the_stack_with_no_layer": -1.105}, "r2SCAN": {"vacuum_step_hafnia_less_silica_eV": 3.987, "slab_gap_eV": 0.229, "highest_filled_state_shares": {"O": 0.92, "Si": 0.0, "Hf": 0.04, "Cs": 0.02, "Be": 0.02}, "lowest_empty_state_shares": {"O": 0.67, "Si": 0.31, "Hf": 0.0, "Cs": 0.02, "Be": 0.0}, "threshold_shift_V": -5.58, "largest_force_left_eV_per_angstrom": 0.099, "dopants": {"Be": {"effective_coordination_number": 3.18, "oxygen_bond_angstrom": 1.586, "share_of_its_oxygens_on_Si": 0.2, "share_of_its_oxygens_on_Hf": 0.7}, "Cs": {"effective_coordination_number": 6.65, "oxygen_bond_angstrom": 3.083, "share_of_its_oxygens_on_Si": 0.57, "share_of_its_oxygens_on_Hf": 0.4}}, "Si_O_Si_bridges": 47, "oxygens_on_one_Si": 2, "O_O_bonds": 0}, "structure_from_the_learned_potentials": {"cell_angstrom": [10.5, 10.5, 29.0], "elements": "O O O Si O O Si O O Si Si Si O O Si Si O Si O Si O Si Si Si O O Si O Si O O O Si Si O O Si O O Si O O Si O O O O O O O O O O Si O Si Si O O Si O O O O O O O O Si O O O O O O O Hf Hf Hf Hf Hf Hf O Hf O Hf O O O O Hf O Hf O O O Hf O O Hf O O O O O O Hf Hf O O O O Hf Hf O O O O O O O O O O Hf O O O O O Hf Hf Hf Hf O Hf O Hf O O O O O Hf O Cs Cs O O Be O Be O Cs Be Cs Be O", "tags": "10010000100000111011110111110010001010000100001011110011000110000111010121122221211111121222112222112211111121212121211121222121221122221212122111111111111111", "positions_angstrom": [[1.39, 10.34, 12.635], [1.394, 6.51, 7.392], [8.62, 4.161, 5.135], [0.424, 6.632, 11.049], [8.257, 10.079, 8.675], [5.277, 7.773, 5.607], [3.845, 8.242, 6.175], [9.301, 0.424, 6.573], [5.032, 8.386, 10.09], [4.896, 7.31, 8.885], [1.675, 0.043, 8.761], [8.517, 4.153, 8.263], [9.757, 8.275, 7.306], [2.667, 0.768, 7.724], [8.429, 9.984, 10.318], [7.054, 2.274, 11.006], [5.711, 2.367, 11.942], [6.628, 7.547, 6.461], [4.217, 5.985, 9.601], [2.676, 0.227, 11.794], [4.051, 2.275, 9.889], [7.447, 7.596, 12.136], [4.367, 3.67, 6.178], [4.691, 8.37, 11.682], [9.97, 10.058, 10.842], [9.858, 5.502, 11.569], [8.356, 5.002, 11.171], [0.545, 7.931, 11.973], [2.022, 5.938, 6.01], [6.277, 7.185, 8.028], [7.889, 8.556, 10.868], [3.202, 4.806, 6.043], [3.911, 0.792, 6.713], [8.727, 9.536, 7.224], [6.538, 2.616, 9.486], [3.847, 7.892, 7.779], [0.043, 9.484, 12.296], [3.892, 2.138, 5.755], [4.679, 3.568, 7.767], [0.535, 7.675, 8.113], [0.061, 2.708, 6.304], [8.046, 3.442, 11.588], [7.195, 4.681, 5.805], [7.486, 8.92, 6.393], [1.434, 8.998, 8.357], [0.747, 5.16, 5.293], [9.571, 9.657, 13.509], [3.81, 9.864, 5.932], [0.054, 7.047, 9.524], [7.661, 0.785, 10.974], [6.014, 8.26, 12.568], [3.138, 1.748, 12.217], [7.202, 4.192, 7.343], [10.064, 4.243, 5.955], [7.198, 6.056, 11.568], [3.473, 5.775, 11.058], [5.148, 2.332, 8.696], [7.341, 6.294, 5.744], [0.371, 0.977, 8.56], [4.203, 2.699, 11.459], [2.302, 0.171, 10.222], [2.702, 7.331, 5.42], [9.688, 4.899, 7.406], [8.979, 2.593, 8.38], [5.714, 4.137, 5.327], [1.855, 5.83, 10.95], [3.834, 4.28, 11.599], [8.339, 4.988, 9.57], [9.943, 1.676, 7.428], [3.873, 6.996, 12.02], [5.21, 1.019, 7.709], [3.893, 9.701, 12.096], [9.974, 0.852, 23.865], [9.995, 9.626, 20.246], [1.182, 1.567, 18.236], [1.225, 3.245, 21.849], [2.977, 4.662, 22.33], [1.225, 1.999, 23.437], [8.23, 7.244, 23.44], [10.168, 5.558, 18.248], [6.477, 4.663, 22.33], [8.219, 3.086, 19.727], [10.006, 0.073, 16.537], [8.211, 8.362, 19.81], [4.641, 4.338, 18.132], [3.028, 0.378, 18.365], [9.794, 7.142, 19.518], [8.236, 8.493, 21.857], [8.211, 4.535, 18.293], [1.226, 5.772, 22.05], [9.977, 9.908, 22.343], [1.228, 8.494, 21.857], [1.226, 2.969, 19.735], [4.571, 6.856, 18.169], [9.98, 8.54, 23.819], [2.976, 8.542, 23.813], [8.226, 1.997, 23.435], [2.974, 3.295, 23.805], [1.398, 6.803, 18.191], [6.332, 5.589, 18.283], [9.975, 3.293, 23.81], [4.725, 0.524, 22.046], [8.303, 1.673, 18.225], [4.76, 9.595, 18.224], [6.478, 9.638, 20.192], [2.987, 7.116, 20.126], [4.741, 8.264, 19.699], [2.996, 5.671, 18.693], [4.728, 5.776, 22.042], [4.716, 1.594, 18.01], [6.474, 3.294, 23.801], [2.973, 4.393, 20.237], [2.974, 9.91, 22.339], [6.468, 0.441, 18.279], [2.981, 6.1, 23.858], [6.412, 4.41, 20.183], [8.228, 0.52, 22.051], [10.057, 4.424, 20.162], [9.972, 1.923, 20.085], [3.017, 1.881, 19.898], [2.976, 0.854, 23.861], [1.346, 4.291, 18.131], [1.224, 0.522, 22.052], [4.723, 3.25, 21.846], [6.476, 9.911, 22.338], [6.47, 1.901, 19.86], [6.478, 6.1, 23.857], [7.054, 0.166, 16.414], [8.232, 3.245, 21.849], [8.228, 5.773, 22.046], [9.948, 0.479, 18.608], [4.755, 2.954, 19.669], [4.724, 2.0, 23.431], [4.729, 7.246, 23.436], [9.977, 6.098, 23.862], [9.978, 4.66, 22.334], [8.49, 8.426, 15.734], [1.228, 7.245, 23.441], [6.634, 7.128, 19.592], [6.479, 8.542, 23.81], [2.951, 9.619, 20.112], [4.727, 8.498, 21.854], [6.474, 0.853, 23.859], [1.218, 8.216, 19.694], [8.299, 9.536, 18.233], [5.102, 8.522, 15.568], [1.656, 3.747, 8.952], [8.402, 7.413, 13.351], [2.466, 0.072, 16.413], [8.343, 6.928, 16.206], [6.968, 6.35, 16.622], [1.016, 10.13, 16.68], [9.585, 6.061, 16.491], [2.426, 2.828, 15.709], [8.874, 8.531, 14.293], [8.289, 2.697, 15.498], [8.448, 9.799, 16.528], [1.124, 9.525, 18.205]]}, "structure_after_r2SCAN": {"cell_angstrom": [10.5, 10.5, 29.0], "elements": "O O O Si O O Si O O Si Si Si O O Si Si O Si O Si O Si Si Si O O Si O Si O O O Si Si O O Si O O Si O O Si O O O O O O O O O O Si O Si Si O O Si O O O O O O O O Si O O O O O O O Hf Hf Hf Hf Hf Hf O Hf O Hf O O O O Hf O Hf O O O Hf O O Hf O O O O O O Hf Hf O O O O Hf Hf O O O O O O O O O O Hf O O O O O Hf Hf Hf Hf O Hf O Hf O O O O O Hf O Cs Cs O O Be O Be O Cs Be Cs Be O", "tags": "10010000100000111011110111110010001010000100001011110011000110000111010121122221211111121222112222112211111121212121211121222121221122221212122111111111111111", "positions_angstrom": [[1.389, 10.351, 12.612], [1.394, 6.51, 7.392], [8.62, 4.161, 5.135], [0.436, 6.661, 11.059], [8.257, 10.079, 8.675], [5.277, 7.773, 5.607], [3.845, 8.242, 6.175], [9.301, 0.424, 6.573], [5.042, 8.387, 10.079], [4.896, 7.31, 8.885], [1.675, 0.043, 8.761], [8.517, 4.153, 8.263], [9.757, 8.275, 7.306], [2.667, 0.768, 7.724], [8.442, 9.982, 10.329], [7.064, 2.276, 11.002], [5.72, 2.382, 11.92], [6.628, 7.547, 6.461], [4.22, 5.986, 9.588], [2.682, 0.233, 11.796], [4.053, 2.289, 9.88], [7.489, 7.632, 12.188], [4.367, 3.67, 6.178], [4.73, 8.387, 11.692], [9.999, 10.07, 10.784], [9.881, 5.504, 11.532], [8.364, 5.027, 11.17], [0.539, 7.968, 11.954], [2.022, 5.938, 6.01], [6.277, 7.185, 8.028], [7.923, 8.549, 10.862], [3.202, 4.806, 6.043], [3.911, 0.792, 6.713], [8.727, 9.536, 7.224], [6.545, 2.608, 9.467], [3.847, 7.892, 7.779], [0.03, 9.521, 12.28], [3.892, 2.138, 5.755], [4.679, 3.568, 7.767], [0.535, 7.675, 8.113], [0.061, 2.708, 6.304], [8.07, 3.451, 11.529], [7.195, 4.681, 5.805], [7.486, 8.92, 6.393], [1.434, 8.998, 8.357], [0.747, 5.16, 5.293], [9.489, 9.746, 13.41], [3.81, 9.864, 5.932], [0.063, 7.043, 9.514], [7.664, 0.787, 10.954], [6.058, 8.32, 12.56], [3.135, 1.758, 12.188], [7.202, 4.192, 7.343], [10.064, 4.243, 5.955], [7.237, 6.091, 11.591], [3.496, 5.795, 11.068], [5.148, 2.332, 8.696], [7.341, 6.294, 5.744], [0.371, 0.977, 8.56], [4.21, 2.708, 11.462], [2.306, 0.186, 10.209], [2.702, 7.331, 5.42], [9.688, 4.899, 7.406], [8.979, 2.593, 8.38], [5.714, 4.137, 5.327], [1.881, 5.887, 10.951], [3.831, 4.287, 11.579], [8.329, 5.006, 9.555], [9.943, 1.676, 7.428], [3.932, 7.002, 12.019], [5.21, 1.019, 7.709], [3.905, 9.714, 12.043], [10.095, 1.088, 24.014], [10.112, 9.866, 20.38], [1.284, 1.811, 18.37], [1.345, 3.482, 21.998], [3.098, 4.899, 22.479], [1.345, 2.236, 23.586], [8.351, 7.481, 23.589], [10.292, 5.811, 18.413], [6.597, 4.9, 22.479], [8.339, 3.325, 19.886], [10.114, 0.286, 16.647], [8.331, 8.611, 19.97], [4.762, 4.571, 18.266], [3.139, 0.607, 18.539], [9.903, 7.384, 19.66], [8.357, 8.73, 22.006], [8.333, 4.768, 18.434], [1.347, 6.009, 22.199], [10.098, 10.145, 22.492], [1.349, 8.731, 22.006], [1.338, 3.209, 19.886], [4.687, 7.099, 18.321], [10.101, 8.777, 23.968], [3.097, 8.779, 23.962], [8.346, 2.234, 23.584], [3.095, 3.532, 23.954], [1.52, 7.06, 18.353], [6.446, 5.824, 18.444], [10.096, 3.53, 23.959], [4.846, 0.761, 22.195], [8.418, 1.903, 18.382], [4.877, 9.831, 18.369], [6.603, 9.883, 20.314], [3.11, 7.353, 20.288], [4.864, 8.501, 19.858], [3.11, 5.926, 18.867], [4.848, 6.013, 22.191], [4.831, 1.832, 18.147], [6.594, 3.53, 23.95], [3.096, 4.612, 20.375], [3.095, 10.147, 22.488], [6.583, 0.675, 18.443], [3.102, 6.336, 24.007], [6.524, 4.646, 20.308], [8.349, 0.757, 22.2], [10.18, 4.659, 20.284], [10.087, 2.148, 20.231], [3.13, 2.103, 20.028], [3.096, 1.091, 24.01], [1.469, 4.54, 18.268], [1.344, 0.759, 22.201], [4.844, 3.487, 21.996], [6.596, 10.148, 22.487], [6.584, 2.131, 20.0], [6.598, 6.337, 24.006], [7.16, 0.406, 16.544], [8.352, 3.482, 21.998], [8.349, 6.01, 22.195], [10.064, 0.709, 18.764], [4.869, 3.192, 19.831], [4.845, 2.237, 23.58], [4.85, 7.483, 23.585], [10.097, 6.335, 24.011], [10.098, 4.896, 22.484], [8.536, 8.642, 15.786], [1.348, 7.482, 23.59], [6.764, 7.372, 19.72], [6.599, 8.779, 23.959], [3.066, 9.849, 20.244], [4.848, 8.735, 22.003], [6.594, 1.09, 24.008], [1.338, 8.466, 19.853], [8.423, 9.746, 18.343], [5.192, 8.751, 15.789], [1.521, 3.678, 9.215], [8.449, 7.478, 13.394], [2.59, 0.343, 16.541], [8.433, 7.146, 16.364], [7.053, 6.575, 16.743], [1.14, 10.421, 16.849], [9.706, 6.34, 16.642], [2.952, 3.113, 16.053], [8.866, 8.662, 14.355], [8.584, 2.972, 15.831], [8.553, 10.028, 16.662], [1.246, 9.775, 18.345]]}, "run_times": ["melt and quench of 2 cells with the learned potential PET-MAD, 64 runs (158 atoms): 2,095 to 4,221 s each on 4 vCPUs (AMD EPYC, Intel Xeon).", "r²SCAN relaxation, 125 runs (158 atoms): 93 to 1,151 s each on 16 vCPUs (AMD EPYC, Intel Xeon).", "HSE06 single point, 4 runs (158 atoms): 336 to 896 s each on 16 vCPUs (AMD EPYC, Intel Xeon)."]}